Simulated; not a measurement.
{"formula": "YSc2Si4", "space_group": "Immm", "property": "relaxed structure and formation energy", "method": {"name": "r²SCAN", "program": "dft", "known_error": "On alloys and other crystals with few anions or none in our tests, it missed measured formation enthalpies by 0.05 eV per atom and volumes by 1.5% on average. Its competing phases and elements may have used any of our builds. Put on one zero, their energies agreed within 0.13 meV per atom in nine of ten, but about one magnetic run in fifty ended in another state."}, "notes": ["A learned potential took the relaxation's first steps, and DFT finished it. No distortion of lower symmetry was looked for, except any that an order of spins or orbitals brings, so the crystal may be unstable against one.", "The hull is built from a list of measured and predicted phases of these elements, in the same method. Most of those were relaxed by a learned potential and then loosely by DFT, which in a few left the potential's cell as it was.", "In our tests the cohesive energies of 22 transition metals missed by 0.4 eV per atom on average, and a compound carries its elements' errors in proportion.", "The states at the Fermi level are averaged over about 0.1 eV.", "A label such as Si1 counts that element's sites, in the structure's order.", "The formation energy is relative to hcp Y (ferromagnetic in r²SCAN, unlike the real metal; the moments lower that metal by about 40 meV per Y atom), hcp Sc (ferromagnetic in r²SCAN, unlike the real metal; the moments lower that metal by about 40 meV per Sc atom) and diamond Si.", "Our list of phases has no other structure of this formula, so none was compared."], "values": {"formation_energy_eV_per_atom": -0.772, "energy_above_hull_meV_per_atom": 1, "cohesive_energy_eV_per_atom": 5.18, "band_gap_eV": 0.0, "states_at_fermi_level_per_eV_per_atom": 0.28, "unenhanced_sommerfeld_coefficient_mJ_per_K2_per_mol_of_atoms": 0.66, "density_g_per_cm3": 3.75, "volume_Å3_per_atom": 18.42, "magnetic_order": "none", "dimensions_of_bonding": 3, "is_polar": false, "nearest_neighbours_Å": {"Si–Si": 2.33, "Sc–Si": 2.74, "Y–Si": 3.0}, "neighbours": {"Y": "12 Si (8 at 3.00 and 4 at 3.30 Å) and 4 Sc at 3.64 Å", "Sc": "7 Si (1 at 2.74, 2 at 2.80 and 4 at 2.81 Å), 4 Sc at 3.56 Å and 2 Y at 3.64 Å", "Si1": "3 Si (1 at 2.33 and 2 at 2.39 Å), 2 Sc at 2.80 Å and 4 Y at 3.00 Å", "Si2": "2 Si at 2.39 Å (105° apart), 5 Sc (1 at 2.74 and 4 at 2.81 Å) and 2 Y at 3.30 Å"}, "shortest_distances_of_other_pairs_Å": {"Y–Y": 3.78}, "lowest_mixture_of_other_formulas": [{"formula": "ScSi", "space_group": "Cmcm", "share_of_atoms": 0.571, "formation_energy_eV_per_atom": -0.87, "structure_is_from": "the Materials Project"}, {"formula": "Y3Si5", "space_group": "P-62c", "share_of_atoms": 0.381, "formation_energy_eV_per_atom": -0.725, "structure_is_from": "our own calculations"}, {"formula": "Si", "share_of_atoms": 0.048}], "energy_above_that_mixture_meV_per_atom": 1}, "structure": {"cell": {"a": 3.783, "b": 4.028, "c": 16.925}, "sites": [["Y", "2a", 0, 0, 0], ["Sc", "4j", 0.5, 0, 0.1835], ["Si", "4i", 0, 0, 0.4312], ["Si", "4j", 0.5, 0, 0.3453]], "relaxed_in": "r²SCAN", "before_relaxation": {"source": "a calculated one from the Alexandria database", "space_group": "Immm", "cell": {"a": 3.78, "b": 4.032, "c": 16.963}, "sites": [["Y", "2a", 0, 0, 0], ["Sc", "4j", 0.5, 0, 0.1834], ["Si", "4i", 0, 0, 0.431], ["Si", "4j", 0.5, 0, 0.3443]]}}, "notes_on_the_results": {"notes": ["The relaxed crystal is itself among the listed phases, one from Alexandria.", "No lower state came from starting with parallel spins."]}, "run_times": {"relaxation_and_ground_state": ["The learned potential PET-MAD, first guess at the structure, which DFT may not use (7 atoms): 12 s on 4 vCPUs (Intel Xeon).", "r²SCAN single point, 4 runs (7 atoms): from 5 s (64 k-points, spin-polarised) to 10 s (675 k-points) on 4 vCPUs, summing to 33 s.", "r²SCAN single point (7 atoms, 243 k-points, spin-polarised, light settings): 5 s on 16 vCPUs (Intel Xeon).", "r²SCAN relaxation (7 atoms, 320 k-points, 6 steps): 20 s on 4 vCPUs (Intel Xeon Platinum 8259CL).", "r²SCAN single point with band energies (7 atoms, 392 k-points, bands at 282 k-points): 17 s on 4 vCPUs (Intel Xeon 6975P-C).", "Together these used 6.8 vCPU-minutes."]}}